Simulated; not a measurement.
{"formula": "Sc3Cu2", "space_group": "P4/mbm", "property": "orbital make-up of the electronic states", "method": {"name": "r²SCAN, with Löwdin's projections of the states", "program": "our DFT code", "known_error": "In our tests on 61 crystals, our DFT code and VASP agreed within 0.05 eV on a centre and 1 point on a share nine times in ten, but another choice of orbitals often changes a share by 10 to 60% of itself, and typically moves a centre by 0.1 eV, or by 0.3 for an early metal's d and 0.7 for a metal's p."}, "notes": ["Our DFT code projects the states on free atoms' orbitals, made orthogonal by Löwdin's method, and our own script averages over energy, so counts and shares are approximate.", "A shell's centre is the mean energy of the middle 80% of its filled states, over all its element's atoms, and its marks are the means around their 10% and 90% points. Its count includes its share of the bonds, so a formally empty shell has one too.", "Energies are from the Fermi level, and states are counted down to −12 eV, or −17 for Sc 3d. A shell may have gaps between its marks, so its centre is a mean and needn't be a level. Weight in a distant band can pull a mark far out, and the centre too.", "Densities of states are of both spins, and are converged to about 5%, except beside narrow peaks and in dips. Those at the Fermi level are averaged over about 0.1 eV, so beside a steep edge they take in its tail.", "The rest of the states lies in shells that aren't named, such as most elements' outer s, or in no orbital, as between the atoms. Most metals' empty p shells aren't projected on, so their neighbours' counts and shares take in part of that weight.", "The d shell of Sc is wide enough to take in part of the neighbours' states, so its weight in the filled states and at the Fermi level can be too high."], "caution": "The crystal's structure or ground state is in some doubt; see the notes after the results.", "values": {"filled_shells": {"Sc 3d": {"electrons_per_atom": 1.9, "centre_eV": -1.41, "lower_mark_eV": -3.8, "upper_mark_eV": -0.1}, "Cu 3d": {"electrons_per_atom": 9.7, "centre_eV": -3.42, "lower_mark_eV": -3.9, "upper_mark_eV": -2.9}}, "states_at_the_fermi_level_per_eV_per_atom": 0.98, "mean_states_per_eV_per_atom_in_ranges_from_the_fermi_level": {"−1.5 to 0 eV": 0.7, "−0.3 to 0 eV": 1.24, "0 to 0.3 eV": 1.1, "0 to 1.5 eV": 1.19}, "shares_at_the_fermi_level_percent": {"Sc 3d": 72, "Cu 3d": 3, "the rest": 25}, "states_at_the_fermi_level_per_eV_per_atom_of_its_element": {"Sc 3d": 1.18, "Cu 3d": 0.078}}, "structure": {"cell": {"a": 7.414, "c": 3.445}, "sites": [["Sc", "2a", 0, 0, 0], ["Sc", "4h", 0.1636, 0.6636, 0.5], ["Cu", "4g", 0.3737, 0.8737, 0]], "relaxed_in": "r²SCAN", "starting_structure": "a guess, made by putting other elements into a known structure and scaling its cell"}, "ground_state": {"method": "r²SCAN", "program": "our DFT code", "energy_above_hull_meV_per_atom": 68, "magnetic_order": "ferromagnetic"}, "notes_on_the_results": {"notes": ["Within 1.5 eV of the Fermi level the density of states, per eV and atom and averaged over about 0.1 eV, is highest (1.65) at +0.80 eV. Within 1.5 eV of the Fermi level it is lowest (0.32) at the lower end of that range.", "The remaining notes are on the crystal's structure and ground state.", "Another structure of this formula, one from Alexandria in space group P4/mmm, lies 35 meV per atom below the crystal.", "DFT often gives a metal weak moments that the real one lacks, so this one's may not be real."]}, "run_times": {"this_property": ["Our DFT code, r²SCAN single point with density of states (10 atoms, 250 k-points, 1,539-point k-mesh for the density of states, spin-polarised): 31 s on 16 vCPUs (AMD EPYC)."]}}